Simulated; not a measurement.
{"title": "Selective deposition: binding and first reactions of ZrCl₄ [zirconium tetrachloride] on bare TiN(100)", "notation": "A star marks what is bound to the surface.", "series": [{"series": "Selective deposition: ZrCl₄ [zirconium tetrachloride] on each surface", "what_changes": "the surface"}, {"series": "Selective deposition: each precursor on bare TiN(100)", "what_changes": "the precursor"}], "method": {"slab": "The slab was cut from the bulk crystal, with 4 atomic layers. The lowest 2 are held at the bulk's places. For this record DFT relaxed all but the 52 held atoms of the slab's 104 (Ti₅₂N₅₂), in a periodic cell of 10.77 by 10.77 Å at 90° (1.16 nm²) that is 25 Å high.", "dft": "Plane-wave PAW DFT, with a cutoff of 510 eV (around which the plane waves fade out), a 3×3 mesh of k-points centred on Γ, Gaussian smearing of 0.2 eV and a dipole correction. Each gas is one molecule in a box, at the same cutoff. Structures were converged on r²SCAN+rVV10's own forces, to 0.03 eV/Å unless a doubt says otherwise, by our optimiser, in which a learned potential only chooses the next point. Each energy is then a single point with a search for lower electronic states, magnetic ones included. The values in optB88-vdW, rev-vdW-DF2 and RPBE are such single points on r²SCAN+rVV10's structures, and not those methods' own minima or saddles. RPBE has no dispersion term, so can put a state that dispersion binds, as it does a large adsorbed molecule, far too high.", "search_for_poses": "Poses of the whole molecule were proposed by the learned potential PET-MAD-S 1.6.0 and another learned potential, from 208 starts and by brief heating. DFT relaxed 2 of the lowest. The bound state is the lowest that stayed whole, of those and of the reactions' own starts, and a lower one may exist.", "search_for_reactions": "The sorts of reaction were chosen by rule, from the molecule's groups and the face's sites. Each was searched with the potential PET-MAD (PET-MAD-S 1.6, learned from r²SCAN without spin), with D3(BJ) added, from many docked starts at a few sites of each kind and from the lowest poses, by climbing from half-made bonds and by driving them. DFT followed the likeliest paths of the likeliest sorts, going by their tops and by how firmly their products are held. A product is its own path's, and a lower one may lie at another site. A saddle has a negative curvature in DFT, and was followed down on both sides. No barrier was searched for between the gas, the bound state and a path's own start. A lower path, or another reaction altogether, may exist.", "warnings": "The optimiser's points go through the program's interface for dynamics, which can warn of a trajectory's energy whenever the search jumps to an unrelated structure. A real change of electronic state at a given structure shows against its single point, and is then listed as a doubt.", "states": "All of these are r²SCAN+rVV10's, unless a key names another method. An atom's number is its place in the cell, and a bonded neighbour is any atom within about 1.3 times the sum of the covalent radii, which at a saddle can be a mere contact. Energies count from the surface before the step, with any arriving gas far away. An imaginary wavenumber is from DFT's curvature along a direction that the optimiser's model gave, so its size is a lower limit. Where a molecule has no bound empty level, its LUMO is a state of its box. A d band's centre is taken from 10 eV below the Fermi level to 5 eV above. The dipole is the whole cell's, and is positive where its positive end is on top. Lists of vibrations hold the other atoms still, and so can give a smaller imaginary one. Positions are those of the molecule and the atoms that hold it, with the vacuum along +z."}, "known_errors": ["This method's transition states missed our check against measurements: r²SCAN+rVV10 put 18 of 19, mostly of small molecules on silicon and metals, lower against the gas than experiments do, and was off by 0.38 eV on average (76% of their mean size, or 3.7 decades in a rate at 250 °C), and rev-vdW-DF2 by 0.30 eV (59%). A second check judged r²SCAN+rVV10's mean errors by pass marks that we fixed beforehand. Its measurements are mostly of small molecules, and its desorptions mostly of weakly bound ones, near 200 K. The 55 free-energy barriers to desorption from metals were 22% off, mostly too high, which passes, but is no better than guessing one value for all (rev-vdW-DF2 was 30% off, mostly too low, and misses). Without Au and Ag r²SCAN+rVV10's error is 32%, which would miss. The 31 on bare oxides and graphite were 18% off, which passes (rev-vdW-DF2 was 29% off, and misses). The 20 prefactors of desorption were 1.5 decades off, mostly too high, which only just passes, but is no better than guessing one value for all. The 16 free-energy barriers to a first reaction on metals were 26% off, mostly too low, which misses (rev-vdW-DF2 was 26% off, mostly too low, and misses). The 14 free-energy barriers to a layer's decomposition on metals were 51% off, mostly too high, which misses, and is no better than guessing one value for all (rev-vdW-DF2 was 50% off, and misses). The worst was four times too high, in a perfect layer that left its fragments no free site, and 3 more layers gave no value. The 10 chances that a precursor reacts at a collision were 4.2 decades off, too high in 8, which misses, and is no better than guessing one value for all (rev-vdW-DF2 was 4.0 decades off, too high in 8, and misses). About half of those references are our estimates from the dose that saturates a face, whereas the calculation is for its best site. The 12 chances that H₂ or CH₄ reacts at a collision with a metal were 1.6 decades off, too high in 12, which passes (rev-vdW-DF2 was 1.0 decades off, too high in 10, and passes). The 43 full layers' densities were 27% off, which misses. On metals the outcome was right for 42 of 43 molecules that react on heating, and 18 of 27 that leave whole, which misses. Another 5 of its slowest cases hadn't ended. No rate was checked for a precursor of Mo, Ru or Hf, on a native oxide, or for any precursor on a layer.", "In r²SCAN+rVV10, 39 bound states moved by 0.02 eV on average (1% of the binding), and by 0.2 eV at most. The tops of 34 fastest reactions moved by 0.11 eV (11% of the barrier): four were lower by 0.1 to 0.5 eV, and three were higher, the worst by 0.8 and 1.2 eV. Once a slower reaction's top fell by 0.5 eV, which made it the fastest. Both searches share their potentials and their rules for sites, so they can miss the same path.", "Outside the rates, energies are electronic ones, extrapolated to no smearing, with no zero-point, thermal or entropy terms and no spin–orbit coupling. They hold for this slab and coverage, and the slab's size wasn't varied for this case.", "The face is one ideal slab, without steps, defects or impurities other than any that its description names, and it carries one such molecule in each cell.", "These are calculated steps on ideal slabs, and no forecast of whether or where a film grows, even where the methods agree. A rule that we built on such steps called 22 of 50 published cases of selective deposition rightly (44%), where always saying “no selectivity” gets 25."], "binding": {"value": {"quantity": "adsorption energy, which is negative where it binds. With its sign turned it's the barrier to desorption, if none lies in the way of adsorption", "eV": {"r²SCAN+rVV10": -3.87, "optB88-vdW": -3.54, "rev-vdW-DF2": -3.38, "RPBE": -1.54}, "agreement": "The slab's 3 methods with dispersion agree on the sign, and span 0.49 eV, or 13% of r²SCAN+rVV10's value. RPBE, without dispersion, has the same sign as r²SCAN+rVV10."}, "relaxed_poses_above_the_lowest_in_r²SCAN+rVV10_eV": "0.00, 0.00. These are the relaxations' own energies, before any search for a lower magnetic state.", "held_by": "1 bond between its Zr and the face's N and 4 bonds between its Cl and the face's Ti", "shortest_distances_Å": {"its Zr to the face's N": 2.06, "its Cl to the face's Ti": 2.57}, "its_most_stretched_bond": "Zr–Cl, by 7%", "states": {"the surface alone": {"bonded_neighbours_Å": {"Ti88": "N75 2.00, N101 2.12, N97 2.12, N100 2.12, N96 2.12", "N101": "Ti79 2.12, Ti88 2.12, Ti89 2.12, Ti91 2.12, Ti53 2.16"}, "bader_charges_e": {"Ti88": 1.84, "N101": -1.78}, "work_function_eV": 2.79, "d_band_centres_from_the_fermi_level_eV": {"Ti88": 0.6}, "dipole_e_Å": -0.14}, "the free molecule": {"bonded_neighbours_Å": {"Zr105": "Cl106 2.32, Cl107 2.32, Cl109 2.32, Cl108 2.32"}, "bader_charges_e": {"Zr105": 2.35}, "homo_lumo_gap_eV": {"r²SCAN+rVV10": 5.3}}, "the bound molecule": {"bonded_neighbours_Å": {"Ti88": "N96 2.06, N75 2.10, N97 2.13, N100 2.14, N101 2.21, Cl106 2.57", "N101": "Ti53 2.06, Ti88 2.21, Ti89 2.21, Ti79 2.21, Ti91 2.21, Zr105 2.06", "Zr105": "N101 2.06, Cl109 2.49, Cl106 2.49, Cl107 2.49, Cl108 2.49"}, "bader_charges_e": {"Ti88": 1.83, "N101": -1.9, "Zr105": 2.1, "sum over the atoms from the gas": -0.74}, "work_function_eV": 3.74, "dipole_e_Å": -0.78}}, "vibrations": {"method": "r²SCAN+rVV10, harmonic, with imaginary wavenumbers written as negative", "moving_atoms": "Cl4NZr", "zero_point_energy_less_the_reactants_eV": 0.05, "wavenumbers_per_cm": [586, 498, 498, 317, 317, 301, 269, 206, 168, 168, 159, 157, 145, 125, 125, 77, 77, 77]}, "positions_Å": "Ti53 7.04 7.87 10.45; N75 4.98 7.46 10.27; Ti79 9.20 8.30 12.37; Ti88 4.88 7.44 12.37; Ti89 6.62 10.03 12.37; Ti91 7.47 5.71 12.37; N96 2.86 7.03 12.34; N97 4.53 9.55 12.34; N100 5.37 5.36 12.34; N101 7.04 7.87 12.51; Zr105 7.04 7.87 14.58; Cl106 4.62 7.39 14.93; Cl107 9.46 8.35 14.93; Cl108 6.56 10.29 14.93; Cl109 7.52 5.45 14.93"}, "reactions": [{"sort": "scission of its Zr–Cl bond", "equation": "ZrCl₄ → ZrCl₃* + Cl*", "reacting_bonds": {"where_the_path's_search_began": "with the molecule's Zr brought to a Ti atom bonded to five N, and its Cl to a Ti atom bonded to five N", "bonds_to_break": ["Zr105–Cl107"], "pairs_that_the_search_drew_together": ["Zr105–Ti83", "Cl107–Ti79"]}, "outcome": "One saddle was found on the path.", "values": [{"quantity": "barrier, from the bound molecule to the highest saddle", "eV": {"r²SCAN+rVV10": 1.49, "optB88-vdW": 1.39, "rev-vdW-DF2": 1.42, "RPBE": 1.33}, "agreement": "The slab's 3 methods with dispersion span 0.10 eV, or 7% of r²SCAN+rVV10's value."}, {"quantity": "energy of the highest saddle, from the reactants apart", "eV": {"r²SCAN+rVV10": -2.37, "optB88-vdW": -2.15, "rev-vdW-DF2": -1.97, "RPBE": -0.2}, "agreement": "The slab's 3 methods with dispersion agree on the sign, and span 0.40 eV, or 17% of r²SCAN+rVV10's value. RPBE, without dispersion, has the same sign as r²SCAN+rVV10."}, {"quantity": "reaction energy with all the products on the surface, from the reactants apart", "eV": {"r²SCAN+rVV10": -2.44, "optB88-vdW": -2.21, "rev-vdW-DF2": -2.03, "RPBE": -0.32}, "agreement": "The slab's 3 methods with dispersion agree on the sign, and span 0.41 eV, or 17% of r²SCAN+rVV10's value. RPBE, without dispersion, has the same sign as r²SCAN+rVV10."}], "states": [{"state": "the path's start", "is": "a minimum", "energy_eV": -3.87, "lengths_Å": {"Zr105–Cl107": 2.49, "Zr105–Ti83": 3.12, "Cl107–Ti79": 2.57}, "bonded_neighbours_Å": {"Ti79": "N102 2.06, N66 2.10, N92 2.13, N101 2.14, N104 2.21, Cl107 2.57", "Ti83": "N96 2.06, N70 2.10, N95 2.13, N92 2.14, N104 2.21, Cl109 2.57", "Zr105": "N104 2.06, Cl109 2.49, Cl108 2.49, Cl106 2.49, Cl107 2.49", "Cl107": "Zr105 2.49, Ti79 2.57"}, "bader_charges_e": {"Ti79": 1.83, "Ti83": 1.83, "Zr105": 2.1, "Cl107": -0.71, "sum over the atoms from the gas": -0.74}, "work_function_eV": 3.74, "dipole_e_Å": -0.78, "other_bonds_since_the_reactants": "Ti82–Cl106, Ti83–Cl109, Ti91–Cl108 and N104–Zr105 formed"}, {"state": "the saddle", "is": "a saddle", "energy_eV": -2.37, "lengths_Å": {"Zr105–Cl107": 3.96, "Zr105–Ti83": 3.06, "Cl107–Ti79": 3.23}, "imaginary_wavenumber_per_cm": 73, "bonded_neighbours_Å": {"Ti79": "N66 2.04, N102 2.04, N92 2.11, N101 2.15, N104 2.22", "Ti83": "N96 2.06, N70 2.10, N92 2.11, N95 2.13, N104 2.20, Cl109 2.61", "Zr105": "N104 2.07, Cl106 2.44, Cl109 2.45, Cl108 2.46", "Cl107": "Ti80 2.47"}, "bader_charges_e": {"Ti79": 1.76, "Ti83": 1.82, "Zr105": 1.97, "Cl107": -0.73, "sum over the atoms from the gas": -0.85}, "work_function_eV": 3.83, "dipole_e_Å": -0.83, "other_bonds_since_the_reactants": "Ti80–Cl107, Ti82–Cl106, Ti83–Cl109, Ti91–Cl108 and N104–Zr105 formed"}, {"state": "the path's end", "is": "a minimum", "energy_eV": -2.44, "lengths_Å": {"Zr105–Cl107": 4.82, "Zr105–Ti83": 3.1, "Cl107–Ti79": 3.81}, "bonded_neighbours_Å": {"Ti79": "N66 2.00, N102 2.02, N92 2.11, N101 2.14, N104 2.22", "Ti83": "N96 2.06, N70 2.09, N92 2.12, N95 2.13, N104 2.20, Cl109 2.65", "Zr105": "N104 2.08, Cl106 2.41, Cl109 2.43, Cl108 2.44", "Cl107": "Ti80 2.35"}, "bader_charges_e": {"Ti79": 1.78, "Ti83": 1.83, "Zr105": 1.96, "Cl107": -0.7, "sum over the atoms from the gas": -0.81}, "work_function_eV": 3.84, "dipole_e_Å": -0.84, "other_bonds_since_the_reactants": "Ti80–Cl107, Ti82–Cl106, Ti83–Cl109, Ti91–Cl108 and N104–Zr105 formed"}], "vibrations_at_its_top": {"method": "r²SCAN+rVV10, harmonic, with imaginary wavenumbers written as negative", "moving_atoms": "Cl4NZr", "zero_point_energy_less_the_reactants_eV": 0.02, "wavenumbers_per_cm": [565, 496, 494, 343, 317, 302, 220, 192, 165, 150, 137, 123, 115, 89, 76, 74, 49, -55]}, "positions_Å": {"the saddle": "N66 9.12 8.28 10.26; N70 11.59 6.62 10.26; Ti79 9.13 8.40 12.29; Ti80 10.77 10.78 12.41; Ti82 9.95 4.07 12.37; Ti83 11.69 6.65 12.35; Ti91 7.37 5.82 12.35; N92 11.21 8.69 12.27; N95 12.04 4.55 12.35; N96 13.71 7.05 12.34; N101 7.03 7.91 12.35; N102 8.65 10.38 12.28; N104 9.53 6.23 12.48; Zr105 9.60 6.24 14.55; Cl106 9.99 3.86 14.91; Cl107 10.31 10.12 14.75; Cl108 7.19 6.12 15.01; Cl109 11.93 6.85 14.94", "the path's end": "N66 9.12 8.28 10.25; N70 11.59 6.63 10.26; Ti79 9.11 8.39 12.25; Ti80 10.79 10.79 12.46; Ti82 9.95 4.07 12.36; Ti83 11.68 6.65 12.35; Ti91 7.36 5.81 12.34; N92 11.19 8.71 12.31; N95 12.04 4.55 12.36; N96 13.70 7.05 12.35; N101 7.03 7.90 12.35; N102 8.68 10.36 12.33; N104 9.53 6.22 12.48; Zr105 9.58 6.03 14.55; Cl106 10.03 3.69 14.92; Cl107 10.71 10.70 14.81; Cl108 7.19 6.07 15.01; Cl109 11.81 6.92 14.98"}}], "rates": {"about": "Rates are by transition-state theory, from each named method's energies on r²SCAN+rVV10's structures, with a value for each temperature. The spread is the range of the methods' logarithms. rev-vdW-DF2 and optB88-vdW are close kin, so their agreement shows little. Gases are ideal, with their translation, rigid rotation, symmetry number and spin. Calculated vibrations are r²SCAN+rVV10's harmonic ones, of the whole molecule and of the surface's light atoms that it engages. A small imaginary one counts as real, and any under 50 cm⁻¹ is raised to that. Every site is taken to cover 0.2 nm², to match the calculated one, to ignore its neighbours and to trap each molecule that strikes it while it's empty. Desorption follows from that by detailed balance. “At once” marks a constant over kT/h, about 10¹³ s⁻¹, where this theory fails and no spread is given. A reaction's rate is how fast an unreacted site is converted for good, if that were its only reaction. A product can fall back until its by-product leaves, or until a further step uses it up, which is assumed to take a second. Only the time that a site spends unreacted is counted, so a rate can exceed that step's. The rate includes the wait for a molecule, so it can't exceed the collisions, and methods that all reach that limit may still differ on the barrier. Tunnelling, other conformers and a weakly bound molecule's free gliding are left out, so the spread isn't the whole error. These are single steps on an ideal face, and not rates of growth.", "celsius": [150, 250, 350, 450], "gas_pressure_Pa": 10, "log10_collisions_with_a_site_per_second": [4.2, 4.2, 4.1, 4.1], "the_whole_molecule": {"vibrations": "calculated", "entropy_of_adsorption_J_per_mol_K_at_250_C_and_1_bar": -202, "desorption": {"log10_prefactor_per_second_at_250_C": 18.5, "arrhenius_activation_energy_eV_at_250_C": {"r²SCAN+rVV10": 3.75, "rev-vdW-DF2": 3.27, "optB88-vdW": 3.43}, "log10_rate_constant_per_second": {"r²SCAN+rVV10": [-26.2, -17.6, -11.9, -7.7], "rev-vdW-DF2": [-20.5, -13.0, -8.0, -4.3], "optB88-vdW": [-22.3, -14.5, -9.2, -5.4], "spread": [5.7, 4.6, 3.9, 3.4]}}, "log10_share_of_sites_taken_if_it_did_not_react": {"r²SCAN+rVV10": [0.0, 0.0, 0.0, 0.0], "rev-vdW-DF2": [0.0, 0.0, 0.0, 0.0], "optB88-vdW": [0.0, 0.0, 0.0, 0.0], "spread": [0.0, 0.0, 0.0, 0.0]}}, "reactions": [{"equation": "ZrCl₄ → ZrCl₃* + Cl*", "note": "By r²SCAN+rVV10 at 150 °C its product mostly falls back, so its rate rests on the assumed further step, and would be higher if that is quicker.", "vibrations": "calculated", "over_its_transition_state_from_the_bound_molecule": {"log10_prefactor_per_second_at_250_C": 13.4, "arrhenius_activation_energy_eV_at_250_C": {"r²SCAN+rVV10": 1.49, "rev-vdW-DF2": 1.41, "optB88-vdW": 1.39}, "log10_rate_constant_per_second": {"r²SCAN+rVV10": [-4.4, -1.0, 1.3, 3.0], "rev-vdW-DF2": [-3.5, -0.3, 1.9, 3.5], "optB88-vdW": [-3.2, -0.1, 2.1, 3.7], "spread": [1.2, 0.9, 0.8, 0.7]}}, "log10_reverse_rate_constant_per_second": {"r²SCAN+rVV10": [11.3, 11.5, 11.6, 11.7], "rev-vdW-DF2": [11.4, 11.5, 11.6, 11.7], "optB88-vdW": [11.3, 11.5, 11.6, 11.7], "spread": [0.1, 0.0, 0.0, 0.0]}, "log10_rate_of_first_reaching_its_product_per_site_per_second": {"r²SCAN+rVV10": [-4.4, -1.0, 1.3, 2.9], "rev-vdW-DF2": [-3.5, -0.3, 1.9, 3.4], "optB88-vdW": [-3.2, -0.1, 2.1, 3.5], "spread": [1.2, 0.9, 0.8, 0.6]}, "log10_rate_per_site_per_second": {"r²SCAN+rVV10": [-15.7, -12.5, -10.3, -8.7], "rev-vdW-DF2": [-14.8, -11.8, -9.7, -8.2], "optB88-vdW": [-14.6, -11.5, -9.5, -8.0], "spread": [1.1, 1.0, 0.8, 0.7]}}]}, "run_times": ["placing of the adsorbate's starts, by geometry alone: 3 s on 4 vCPUs (AMD EPYC).", "relaxations with a learned potential, and not DFT, 2 runs (109 atoms): 3 to 28 s each on one shared H100.", "anneals by molecular dynamics, and relaxations with a learned potential, and not DFT, 2 runs (109 atoms): 52 to 82 s each on one shared H100.", "search for poses with the learned potential PET-MAD-S 1.6.0 and D3 (109 atoms): 969 s on 16 vCPUs (AMD EPYC).", "r²SCAN+rVV10 relaxation, with the learned potential PET-MAD choosing the steps, 3 runs (104 to 109 atoms): 114 to 216 s each on 16 vCPUs (AMD EPYC).", "r²SCAN+rVV10 single point, with a search for lower electronic states, 5 runs (104 to 109 atoms): 542 to 2,417 s each on 16 vCPUs (AMD EPYC, Intel Xeon).", "r²SCAN+rVV10 relaxation of a molecule in the DFT code, with the learned potential PET-MAD choosing the steps (5 atoms): 29 s on 8 vCPUs (Intel Xeon).", "r²SCAN+rVV10 single point of a molecule in the DFT code, with a search for lower electronic states (5 atoms): 78 s on 8 vCPUs (Intel Xeon).", "search for the step's paths with the learned potential PET-MAD and D3(BJ) (109 atoms): 2,222 s on 16 vCPUs (AMD EPYC).", "r²SCAN+rVV10 search for saddles and their ends in the DFT code, with the learned potential PET-MAD choosing the steps (109 atoms): 4,288 s on 32 vCPUs (Intel Xeon).", "rev-vdW-DF2 single point of a molecule in the DFT code, with a search for lower electronic states (5 atoms): 18 s on 8 vCPUs (AMD EPYC).", "optB88-vdW single point of a molecule in the DFT code, with a search for lower electronic states (5 atoms): 18 s on 8 vCPUs (AMD EPYC).", "RPBE single point of a molecule in the DFT code, with a search for lower electronic states (5 atoms): 10 s on 8 vCPUs (AMD EPYC).", "rev-vdW-DF2 single point, with a search for lower electronic states, 2 runs (104 to 109 atoms): 294 to 510 s each on 16 vCPUs (AMD EPYC).", "optB88-vdW single point, with a search for lower electronic states, 2 runs (104 to 109 atoms): 279 to 331 s each on 16 vCPUs (AMD EPYC).", "RPBE single point, with a search for lower electronic states, 2 runs (104 to 109 atoms): 505 to 856 s each on 16 vCPUs (AMD EPYC, Intel Xeon).", "rev-vdW-DF2 single points on 3 structures in the DFT code, with a search for lower electronic states (109 atoms): 2,487 s on 16 vCPUs (Intel Xeon).", "optB88-vdW single points on 3 structures in the DFT code, with a search for lower electronic states (109 atoms): 1,462 s on 16 vCPUs (Intel Xeon).", "RPBE single points on 3 structures in the DFT code, with a search for lower electronic states (109 atoms): 2,447 s on 16 vCPUs (Intel Xeon).", "r²SCAN+rVV10 force constants by finite differences in the DFT code, 5 runs (104 to 109 atoms): 288 to 4,633 s each on 16 vCPUs (AMD EPYC, Intel Xeon).", "r²SCAN+rVV10 force constants by finite differences in the DFT code (5 atoms): 136 s on 8 vCPUs (AMD EPYC)."]}